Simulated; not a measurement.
{"formula": "La4CoC", "space_group": "P2/m", "property": "Bader charges", "method": {"name": "r²SCAN+rVV10, with Bader's analysis of the density", "program": "our DFT code", "known_error": "In our tests on over 100 crystals, our DFT code's and VASP's mean charges of an element differed by 0.01 e in the median, and by about 0.3 e at most, in perchlorates, where our DFT code's match a calculation with all the electrons."}, "notes": ["Sites are numbered by element in the order of the structure's list, and are given only where an element's atoms differ by 0.05 e or more.", "A Bader charge is not an oxidation state: in a salt it's usually smaller, and in an alloy it also counts how the atoms share the space.", "Our own script averages the atoms' charges, and gives any maximum of the density on a bond between two like atoms of a non-metal or metalloid to those atoms.", "Electrons between the atoms, as in an electride, count as an atom's unless the density has a maximum there.", "The remaining notes are on the crystal's structure and ground state.", "r²SCAN puts the magnetic metals Cr, Fe and Co too low in energy beside many of their compounds, so one that has been made can seem unstable, most of all where that element is among its competing phases."], "caution": "The crystal's structure or ground state is in some doubt; see the notes after the results.", "structure": {"cell": {"a": 6.809, "b": 3.87, "c": 6.692, "beta": 99.95}, "sites": [["La", "2m", 0.2103, 0, 0.352], ["La", "2n", 0.2318, 0.5, 0.8294], ["Co", "1a", 0, 0, 0], ["C", "1f", 0, 0.5, 0.5]], "relaxed_in": "r²SCAN+rVV10", "starting_structure": "a calculated one from the Alexandria database"}, "values": {"mean_charges_e": {"La": 0.84, "Co": -1.44, "C": -1.9}, "charges_of_unlike_sites_e": {"La1": 0.9, "La2": 0.77}, "mean_basin_volumes_Å3": {"La": 33.1, "Co": 23.7, "C": 17.8}}, "ground_state": {"method": "r²SCAN+rVV10", "program": "our DFT code", "energy_above_hull_meV_per_atom": 89, "magnetic_order": "ferromagnetic", "kind_of_order_is_decided_in_this_method": false}, "notes_on_the_results": {"notes": ["The remaining notes are on the crystal's structure and ground state.", "The crystal's strongest bonds, judged by their lengths, formed layers before its relaxation, and now form a three-dimensional network.", "The magnetic order is undecided, since a rougher run with opposed spins, which are slight within the atomic spheres, ended near or below parallel spins and wasn't followed up. DFT often gives a metal weak moments that the real one lacks, so this one's may not be real."]}, "run_times": {"this_property": ["Our DFT code, r²SCAN+rVV10 single point with Bader charges, 2 runs (6 atoms, 504 k-points, spin-polarised): 2.0 to 3.1 min each on 16 vCPUs (Intel Xeon)."]}}